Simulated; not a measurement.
{"formula": "Rb2Cr3MoF12", "space_group": "C2/m", "property": "magnetic ground state among collinear orders", "method": {"name": "r²SCAN+U (U = 1 eV on Cr and 2.7 eV on Mo)", "program": "dft", "known_error": "On oxides and halides with a U in our tests, it told rightly whether a magnet has a net moment or is an antiferromagnet in 158 of 184, missed measured ordered moments by 0.3 μB on average, and gave an order to 10 of 11 that really have none. Its competing phases and elements may have used any of our builds. Put on one zero, their energies agreed within 0.13 meV per atom in nine of ten, but about one magnetic run in fifty ended in another state."}, "notes": ["The moments are spins alone, and a site's is that within a sphere whose radius is about 0.4 of its atom's shortest bond. That holds only a third to three quarters of a 4d or 5d ion's spin.", "A label such as Cr2 counts that element's sites, in the structure's order.", "The polarisation is averaged over about 0.1 eV.", "With a U, an order of the d orbitals can distort a crystal far more than it really does."], "caution": "Some of these results are doubtful; see the notes after them.", "values": {"magnetic_order": "ferrimagnetic", "kind_of_order_is_decided_in_this_method": true, "net_moment_μB_per_formula_unit": 8.0, "magnetisation_T": 0.32, "site_moments_μB": {"Cr2": 2.8, "Cr1": 3.11, "Mo": -1.69}, "spin_polarisation_at_fermi_level_percent": 100, "whole_band_gap_of_the_insulating_spin_eV": 4.16, "list_of_orders_from_another_structure_or_filling": [{"order": "the ground state's order (spins opposed in none of the Cr–Cr pairs at 3.67 Å, all of the Cr–Mo pairs at 3.80 Å and none of the Cr–Cr pairs at 6.36 Å)", "energy_meV_per_magnetic_atom": -1.9}, {"order": "spins opposed in none of the Cr–Cr pairs at 3.67 Å, half of the Cr–Mo pairs at 3.80 Å and none of the Cr–Cr pairs at 6.36 Å", "energy_meV_per_magnetic_atom": -0.3}, {"order": "parallel spins", "energy_meV_per_magnetic_atom": 0}]}, "structure": {"cell": {"a": 12.24, "b": 7.538, "c": 7.624, "beta": 124.22}, "sites": [["Rb", "4i", 0.394, 0, 0.6648], ["Cr", "2a", 0, 0, 0], ["Cr", "4e", 0.25, 0.25, 0], ["Mo", "2c", 0, 0, 0.5], ["F", "4i", 0.1181, 0, 0.39], ["F", "4i", 0.3118, 0, 0.0221], ["F", "8j", 0.1033, 0.2142, 0.6967], ["F", "8j", 0.1319, 0.1914, 0.0852]], "relaxed_in": "r²SCAN+U (U = 1 eV on Cr and 2.7 eV on Mo)", "starting_structure": "a calculated one from the Alexandria database"}, "ground_state": {"method": "r²SCAN+U", "program": "dft", "energy_above_hull_meV_per_atom": 64}, "notes_on_the_results": {"notes": ["By their coarse meshes of k-points, the list's energies can be several meV off.", "The runs in the list of orders had another structure, spin state or filling of the orbitals than the ground state, so their energies don't measure the coupling of its spins.", "The crystal's relaxation moved far from the starting structure.", "The crystal's relaxation began in space group R-3m with 18 atoms in the primitive cell, and didn't keep that symmetry.", "The lowest calculated mixture of competing phases rests on the fitted energy of Mo, with which that metal's compounds are usually off by 0.1 eV for each of its atoms, and seldom by over 0.3. Alloys and other metal-rich compounds of Mo are left out in r²SCAN+U, and one of them might lower the mixture.", "Spins are parallel out to 3.77 Å, and opposed in all of the Cr2–Mo pairs at 3.79 Å and in all of the Cr1–Mo pairs at 3.81 Å. The pairs that F bridges at over 140° are Cr–F–Cr at 3.77 Å (141°), all parallel.", "This is the lowest state found from 12 collinear starts. The list's distances and energies, per Cr or Mo atom, are from rougher runs with fewer k-points, on the structure to which parallel spins first relaxed. With the two compared states relaxed and with the full k-points, this state lies 5.5 meV per Cr or Mo atom below parallel spins. The list leaves out further states, from +5.8 up.", "Parallel spins gain 61 meV per Cr or Mo atom on leaving the crystal's symmetry, under which the electrons share a degenerate level's orbitals equally. That comes from filling some of those orbitals rather than others, together with the distortion, and mostly from the filling if the atoms hardly move. The comparison of the orders allows for it.", "The electrons with a U may settle in several states, and this is the lowest that a search found in this cell. The orbitals with a U have less symmetry than the starting structure, and the atoms were free to follow.", "It is a half-metal, with its gap in the minority spin.", "The crystal comes out as a metal with its U, which suits insulators: a U favours moments, and an order of charges or orbitals that would open a gap can be missed."]}}